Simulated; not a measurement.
{"property": "energy of a planar fault", "host": "Si", "host_structure": "diamond-cubic", "fault": "coherent twin boundary on (1 1 1)", "condition": "+2% of biaxial strain", "series": ["The coherent twin boundary on (1 1 1) in diamond-cubic Si, by biaxial strain"], "definition": "The energy is the excess over the perfect crystal, for each unit of the fault's area. The strain lies in the fault's plane, and the crystal is free along the normal.", "method": "r²SCAN, with plane waves and PAW, in a periodic cell of 44 atoms with no vacuum, and two boundaries in its 69 Å. The stacking defines the structure, so none was searched for. The atoms and the cell relaxed along the normal, keeping the threefold symmetry. The plane waves faded out smoothly about a cutoff of 300 eV, with Gaussian smearing of 0.01 eV, and energies are taken to zero width. It was relaxed on 7×7×1 k-points, and its energy is on 12×12×1. The DFT code's search for lower electronic states ran on each final structure, and included magnetic ones. HSE06, PBEsol and LDA repeated it as single points on r²SCAN's structures, at 300, 300 and 300 eV. The structures were scaled by 0.998 for PBEsol and 0.992 for LDA, which brings the pure host to that functional's own volume. HSE06 took the coarser mesh, and its energies add r²SCAN's change from that to the finer one. TASK gave band edges alone. There is no spin–orbit coupling, and no vibration or temperature. Neighbours are listed out to 2.88 Å, or to 1.22 times the nearest one's distance if that is more.", "known_errors": "Against measured intrinsic, I2 and single Shockley faults in 20 semiconductors, the median error was 10% (6 mJ/m²) in r²SCAN, 11% in HSE06, 18% in PBEsol and 29% in LDA. r²SCAN missed by a factor of 1.7 to 4.6 in ZnO, where it was low, and in GaN, InN, BeO, ZnS and ZnSe, where it was high. Other stackings' energies weren't checked. Cells half as long again moved 14 faults' energies by 1.2 mJ/m² (0.5%) on average, and at most by 9 (2.5%). The effect of strain or of carriers hasn't been checked against measurements.", "fault_energy_mJ_per_m2": {"r2SCAN": 33.0, "HSE06": 31.9, "PBEsol": 20.6, "LDA": 21.5}, "agreement": "The methods agree on the sign. They span 12.4, or 46% of their mean size.", "band_edges": {"about": "These are one-electron levels of the repeated cell, with no exciton. Each shift is from the perfect crystal's edge, aligned by the atoms' potentials midway between faults, and a narrowing over the gap means that the bands overlap. r²SCAN looked for the edges at the crystal's valleys and along lines of the plane's zone, and the other functionals took its best k-points, which are in the cell's first two reciprocal vectors. A share is a level's within 4 Å of a fault's middle, where 18% of the atoms lie. A level that the fault binds weakly or repels depends on the faults' spacing. A shift away from the gap comes from the repetition, and a lone fault has none. Against 12 measured falls of an exciton's energy at stacking faults, HSE06's narrowing had a median error of 23% (0.03 eV). It was within 15% for six of seven faults in 4H-SiC and 78% too large for the (4,1) fault, and 31 to 52% too small in GaN, ZnO and GaAs. Other boundaries' levels weren't checked. Cells half as long again moved five narrowings by 0.02 eV (14%) on average, and more than doubled 3C-SiC's, which is polar.", "HSE06": {"perfect_gap_eV": 1.021, "narrowing_eV": -0.012, "last_filled_level": {"shift_eV": -0.004, "share_near_a_fault": 0.18, "k_in_the_plane": [0.0, 0.0]}, "first_empty_level": {"shift_eV": 0.007, "share_near_a_fault": 0.26, "k_in_the_plane": [0.45, 0.0]}}, "r2SCAN": {"perfect_gap_eV": 0.652, "narrowing_eV": -0.012, "last_filled_level": {"shift_eV": -0.005, "share_near_a_fault": 0.18, "k_in_the_plane": [0.0, 0.0]}, "first_empty_level": {"shift_eV": 0.006, "share_near_a_fault": 0.26, "k_in_the_plane": [0.45, 0.0]}}, "TASK": {"perfect_gap_eV": 0.898, "narrowing_eV": -0.027, "last_filled_level": {"shift_eV": -0.006, "share_near_a_fault": 0.18, "k_in_the_plane": [0.0, 0.0]}, "first_empty_level": {"shift_eV": 0.021, "share_near_a_fault": 0.2, "k_in_the_plane": [0.417, 0.0]}}, "agreement_on_the_narrowing": "The methods agree on the sign. They span 0.015, or 88% of their mean size."}, "at_the_fault_r2SCAN": {"energy_for_each_cell_of_the_plane_meV": 27.5, "area_of_that_cell_ang2": 13.35, "on_the_coarser_mesh_mJ_per_m2": 33.7, "expansion_along_the_normal_ang": 0.024, "layers_by_cubic_or_hexagonal_stacking": "ccccchcccccccccchccccc", "nearest_inequivalent_atoms": [{"element": "Si", "height_ang": -5.07, "stacking": "cubic", "neighbours_ang": "1 Si at 2.360, 3 Si at 2.391", "bader_charge_e": 0.0}, {"element": "Si", "height_ang": -4.31, "stacking": "cubic", "neighbours_ang": "1 Si at 2.358, 3 Si at 2.391", "bader_charge_e": 0.01}, {"element": "Si", "height_ang": -1.95, "stacking": "cubic", "neighbours_ang": "1 Si at 2.358, 3 Si at 2.392", "bader_charge_e": 0.01}, {"element": "Si", "height_ang": -1.19, "stacking": "hexagonal", "neighbours_ang": "1 Si at 2.382, 3 Si at 2.392", "bader_charge_e": -0.01}]}, "perfect_crystal_r2SCAN": {"space_group": "Fd-3m (227)", "unstrained_cell_to_which_the_indices_refer": {"a_ang": 5.444, "b_ang": 5.444, "c_ang": 5.444, "alpha": 90.0, "beta": 90.0, "gamma": 90.0}, "bulk_modulus_at_fixed_shape_and_sites_GPa": 97, "unstrained_gap_eV": 0.77, "stress_xx_yy_zz_GPa_tension_positive": [4.3, 4.3, 0.0], "atoms": [{"element": "Si", "neighbours_ang": "1 Si at 2.360, 3 Si at 2.391", "bader_charge_e": 0.0}]}, "structure_r2SCAN": {"space_group": "P6_3/mmc (194)", "cell_ang": [[3.927, 0.0, 0.0], [1.963, 3.401, 0.0], [0.0, 0.0, 68.661]], "atoms_ang": ["Si 0.000 0.000 -0.024", "Si 0.000 0.000 2.336", "Si 3.927 2.267 3.094", "Si 3.927 2.267 5.454", "Si 1.963 1.134 6.213", "Si 1.963 1.134 8.573", "Si 0.000 0.000 9.331", "Si 0.000 0.000 11.691", "Si 3.927 2.267 12.449", "Si 3.927 2.267 14.807", "Si 1.963 1.134 15.570", "Si 1.963 1.134 17.953", "Si 3.927 2.267 18.716", "Si 3.927 2.267 21.074", "Si 0.000 0.000 21.832", "Si 0.000 0.000 24.192", "Si 1.963 1.134 24.950", "Si 1.963 1.134 27.310", "Si 3.927 2.267 28.069", "Si 3.927 2.267 30.429", "Si 0.000 0.000 31.187", "Si 0.000 0.000 33.547", "Si 1.963 1.134 34.306", "Si 1.963 1.134 36.666", "Si 3.927 2.267 37.425", "Si 3.927 2.267 39.785", "Si 0.000 0.000 40.543", "Si 0.000 0.000 42.903", "Si 1.963 1.134 43.661", "Si 1.963 1.134 46.021", "Si 3.927 2.267 46.779", "Si 3.927 2.267 49.137", "Si 0.000 0.000 49.901", "Si 0.000 0.000 52.283", "Si 3.927 2.267 53.047", "Si 3.927 2.267 55.405", "Si 1.963 1.134 56.163", "Si 1.963 1.134 58.522", "Si 0.000 0.000 59.281", "Si 0.000 0.000 61.641", "Si 3.927 2.267 62.399", "Si 3.927 2.267 64.759", "Si 1.963 1.134 65.518", "Si 1.963 1.134 67.878"]}, "run_times": ["r²SCAN relaxation of the perfect crystal, in the DFT code (2 atoms): 6 s on 8 vCPUs (AMD EPYC).", "r²SCAN relaxation of a fault, with single points of it and of the perfect crystal, in the DFT code (44 atoms): 131 s on 16 vCPUs (AMD EPYC).", "HSE06 single points on r²SCAN's structures, in the DFT code (44 atoms): 23 s on one H200.", "PBEsol search for the perfect crystal's volume, in the DFT code (2 atoms): 4 s on 8 vCPUs (AMD EPYC).", "PBEsol single points on r²SCAN's structures, in the DFT code (44 atoms): 61 s on 16 vCPUs (AMD EPYC).", "LDA search for the perfect crystal's volume, in the DFT code (2 atoms): 4 s on 8 vCPUs (AMD EPYC).", "LDA single points on r²SCAN's structures, in the DFT code (44 atoms): 53 s on 16 vCPUs (AMD EPYC).", "TASK single points on r²SCAN's structures, in the DFT code (44 atoms): 163 s on 16 vCPUs (AMD EPYC)."]}